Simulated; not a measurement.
{"formula": "SrZnBi2", "space_group": "I4/mmm", "property": "electron–phonon coupling and superconductivity", "method": {"name": "An attempt at harmonic phonons and their coupling to the electrons by linear response in r²SCAN, without spin–orbit coupling", "program": "dft", "known_error": "In our tests, several metals that have been made had an imaginary phonon in PBEsol, and of the 48 that didn't, three had one in r²SCAN."}, "notes": ["The second relaxation and the linear response have no dispersion forces."], "values": {"electron_phonon_coupling_lambda": null, "superconducting_temperature_K": null}, "structure": {"cell": {"a": 4.539, "c": 22.73}, "sites": [["Sr", "4e", 0, 0, 0.1188], ["Zn", "4d", 0, 0.5, 0.25], ["Bi", "4c", 0, 0.5, 0], ["Bi", "4e", 0, 0, 0.3258]], "relaxed_in": "r²SCAN+rVV10", "starting_structure": "a calculated one from the Materials Project"}, "ground_state": {"method": "r²SCAN+rVV10", "program": "dft", "energy_above_hull_meV_per_atom": 18, "magnetic_order": "none"}, "notes_on_the_results": {"notes": ["No value is given. In r²SCAN it has an imaginary harmonic phonon, of 3.3i meV at Γ. The crystal may distort, or be held by its atoms' own motion, or the functional may be wrong. A mode this small can also come from too few k-points. Over the two modes of that frequency, Bi has 97% of the atoms' mean square displacement. That displacement is 100% in the plane of a and b. Of the mean square motion between Bi and its nearest neighbours (Bi and Zn), 50% is along the bonds and the rest across them. For the linear response, the crystal was first relaxed again in r²SCAN, where its volume is 2.5% larger. Spin–orbit coupling is left out, which may matter with Bi.", "The remaining notes are on the crystal's structure and ground state.", "Spin–orbit coupling takes the ground state's density of states at the Fermi level from 0.16 to 0.19 per eV per atom."]}, "run_times": {"this_property": ["r²SCAN single point, 2 runs (8 atoms): 5 s (49 k-points) and 17 s (512 k-points) on 4 vCPUs (AMD EPYC).", "r²SCAN relaxation (8 atoms, 243 k-points, 5 steps): 10 s on 16 vCPUs (AMD EPYC).", "r²SCAN DFPT electron–phonon coupling with its ground state, Boltzmann resistivity and Eliashberg equations, stopped early after an imaginary phonon (8 atoms, 72 k-points, 9-point q-mesh): 2.1 min on 16 vCPUs (AMD EPYC).", "Together these used 38 vCPU-minutes."]}}